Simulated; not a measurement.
{"material": "amorphous Ge₅₀Se₅₀", "family": "infrared chalcogenide glasses", "design": {"base": "Ge", "second": "Se", "second_percent": 50, "third": null, "third_percent": 0, "fourth": null, "fourth_percent": 0}, "nominal_atomic_percent": {"Ge": 50.0, "Se": 50.0}, "method": "One cell of this glass, which learned potentials quenched from the melt and DFT then relaxed. One cell's values scatter about the glass's. The melts were cooled under a load, which was chosen to bring six trial glasses near their measured densities. So fast a quench leaves more disorder than a real glass has, and the composition may really crystallise or unmix. VASP then calculated the cells in r²SCAN+rVV10 at one k-point, without spin. A cell counts as relaxed if no force is over 0.15 eV/Å. A learned potential proposes how the ions follow a strain or a field, and directions in which it slides are pinned. That can leave one cell's modulus a fifth too high. The moduli are Voigt's averages, an upper bound. Neighbours are counted within 0.4 Å of the sum of their covalent radii but not across four-membered rings, and their means are over the atoms. The mean bond length averages each kind of bond's median. The formation energy is from the elements' crystals and molecules, whose runs had their own cutoff and k-meshes, with no correction. The electrons' responses are plain r²SCAN's. The spectrum is of independent electrons on a finer mesh, with the empty bands raised by HSE06's shift. Tauc's line is fitted where α is 100,000 to 400,000 per cm. The index is at 1550 nm, from that spectrum alone. The index leaves out the defects' absorption, below the Tauc gap or under 0.25 eV in r²SCAN. A nearly gapless cell's index can be a fifth from the others'.", "check_against_measurements": {"summary": "Against measurements on chalcogenide films and glasses, this method's mean error, and its root-mean-square error in a change, were: density 3% low and 4% (32 cases, and 1 with no value); Young's modulus 14% low and 20% (32 cases); index 7% high and 11% (18 cases); dielectric constant κ 4% high and 24% (8 cases, and 2 with no value); Tauc gap 22% low and 29% (27 cases). Over amorphous materials of all sorts, they were 1% high and 2% for 50 bond lengths, and 1% high and 13% for 53 coordination numbers. Between like materials the Tauc gap did no better than predicting no change. There were too few cases to judge dielectric constant κ. No formation energy or thermal conductivity was compared.", "properties": {"density": {"bar": "met", "least_change_taken_as_resolved": "10%"}, "Young's modulus": {"bar": "missed, with an error in a change of 20%, against a bar of 13% and 44% for predicting no change", "least_change_taken_as_resolved": "22%"}, "refractive index": {"bar": "missed, with an error in a change of 11%, against a bar of 3.5% and 22% for predicting no change", "least_change_taken_as_resolved": "13%"}, "mean bond length": {"bar": "missed, with an error in a change of 2.7% among films, against a bar of 2% and 22% for predicting no change", "least_change_taken_as_resolved": "4%"}, "mean coordination number": {"bar": "missed, with an error in a change of 13% (15% among films), against a bar of 10% and 69% for predicting no change", "least_change_taken_as_resolved": "17%"}}, "failed": {"Tauc gap, between like materials": "an error in a change of 29%, against a bar of 9% and 24% for predicting no change"}}, "atoms_in_the_cell": {"Ge": 50, "Se": 50}, "density_g_per_cm3": 4.799, "youngs_modulus_gpa": 32.359, "mean_coordination": 3.0, "mean_bond_length_angstrom": 2.481, "formation_energy_ev_per_atom": -0.113, "bulk_modulus_gpa": 23.934, "shear_modulus_gpa": 12.693, "failures": [], "structure_from_the_learned_potential": {"cubic_cell_side_angstrom": 13.79, "positions_angstrom": {"Ge": [[2.479, 2.963, 8.908], [13.77, 4.547, 0.829], [3.306, 2.242, 1.488], [5.271, 11.845, 1.472], [13.228, 11.981, 11.992], [2.228, 7.928, 8.792], [0.942, 1.972, 10.756], [12.755, 1.149, 9.525], [5.055, 7.431, 1.078], [13.365, 4.597, 3.327], [9.598, 2.962, 0.263], [1.333, 4.303, 5.268], [0.703, 12.892, 7.298], [8.092, 3.707, 12.123], [12.943, 2.156, 1.048], [3.225, 5.897, 7.597], [13.321, 10.655, 7.259], [12.796, 10.081, 1.003], [0.923, 9.831, 11.674], [8.214, 8.001, 8.02], [4.789, 8.624, 3.643], [10.736, 10.984, 7.154], [3.954, 2.123, 6.995], [2.902, 5.508, 11.954], [11.529, 4.518, 11.267], [0.244, 10.029, 4.94], [6.13, 12.119, 7.301], [8.885, 0.399, 10.429], [2.57, 10.544, 13.689], [3.215, 11.167, 10.144], [3.894, 13.444, 7.0], [5.936, 3.825, 13.427], [0.53, 6.865, 3.536], [10.238, 3.115, 2.8], [8.486, 6.3, 13.133], [6.513, 4.175, 5.378], [8.534, 9.676, 0.783], [6.232, 0.135, 12.766], [9.689, 5.054, 7.78], [6.807, 1.847, 2.638], [11.366, 9.063, 11.161], [11.149, 6.698, 10.088], [7.169, 10.591, 10.963], [8.408, 12.83, 8.332], [10.65, 2.306, 10.186], [5.39, 9.658, 7.383], [10.511, 10.779, 3.676], [7.317, 12.356, 4.607], [1.037, 0.061, 12.481], [2.469, 9.67, 3.583]], "Se": [[4.239, 2.232, 12.889], [1.619, 8.203, 1.865], [9.177, 12.562, 2.935], [2.468, 6.422, 4.929], [2.391, 13.304, 9.053], [8.511, 12.508, 12.146], [6.062, 8.297, 9.222], [1.007, 0.618, 1.02], [5.506, 0.198, 3.721], [2.892, 7.94, 11.078], [2.356, 4.47, 1.337], [7.605, 7.384, 1.51], [11.525, 11.819, 13.594], [0.125, 4.096, 11.657], [10.661, 9.017, 2.021], [10.099, 13.249, 6.703], [8.735, 6.14, 9.763], [2.762, 11.644, 2.168], [11.666, 6.358, 7.764], [8.428, 2.416, 4.317], [11.931, 1.482, 3.139], [5.728, 3.92, 2.085], [13.347, 1.18, 7.192], [6.912, 1.715, 10.866], [3.975, 4.587, 9.832], [9.619, 9.609, 5.541], [2.191, 12.844, 5.404], [9.835, 2.741, 7.897], [5.532, 12.196, 9.815], [5.321, 6.024, 12.602], [10.873, 5.28, 13.507], [9.142, 10.6, 9.121], [7.897, 0.84, 0.826], [13.758, 8.993, 9.031], [12.176, 12.65, 9.938], [1.026, 4.563, 7.738], [3.041, 2.687, 4.868], [5.629, 7.927, 5.768], [9.168, 8.565, 12.322], [6.202, 2.792, 7.375], [6.368, 10.465, 3.202], [12.667, 11.791, 3.949], [12.719, 8.08, 4.768], [8.271, 5.828, 6.085], [3.011, 9.949, 7.665], [4.94, 9.732, 13.599], [11.272, 1.442, 13.245], [13.098, 8.314, 12.822], [11.049, 5.125, 3.782], [3.167, 12.698, 12.514]]}}, "structure_relaxed_by_dft": {"cubic_cell_side_angstrom": 13.791, "positions_angstrom": {"Ge": [[2.47, 3.023, 8.89], [0.043, 4.449, 0.746], [3.263, 1.911, 1.471], [5.311, 11.72, 1.425], [13.171, 11.992, 12.025], [2.237, 7.965, 8.759], [0.948, 1.938, 10.677], [12.755, 1.036, 9.473], [5.054, 7.294, 1.311], [13.321, 4.625, 3.195], [9.495, 2.958, 0.264], [1.358, 4.272, 5.158], [0.827, 12.828, 7.265], [7.984, 3.758, 12.114], [12.893, 2.13, 0.963], [3.204, 5.899, 7.59], [13.359, 10.657, 7.146], [12.87, 10.068, 0.934], [0.892, 9.799, 11.642], [8.126, 8.191, 8.111], [4.836, 8.677, 3.675], [10.805, 10.583, 7.415], [4.024, 2.259, 7.009], [2.839, 5.613, 11.994], [11.449, 4.486, 11.204], [0.332, 10.067, 4.878], [6.124, 12.112, 7.498], [8.831, 0.495, 10.33], [2.429, 10.518, 0.008], [3.227, 11.194, 10.2], [4.05, 13.567, 6.974], [5.851, 3.82, 13.457], [0.606, 6.843, 3.486], [10.199, 3.182, 2.76], [8.484, 6.313, 13.191], [6.578, 4.247, 5.327], [8.518, 9.675, 0.792], [6.145, 0.225, 12.71], [9.671, 5.16, 7.702], [6.777, 1.853, 2.677], [11.338, 9.07, 11.148], [11.13, 6.705, 10.063], [7.099, 10.822, 11.301], [8.458, 12.698, 8.388], [10.672, 2.298, 10.018], [5.352, 9.672, 7.407], [10.599, 10.838, 3.704], [7.414, 12.353, 4.702], [1.03, 0.04, 12.44], [2.504, 9.649, 3.582]], "Se": [[4.16, 2.218, 12.843], [1.79, 8.076, 1.82], [9.188, 12.602, 2.988], [2.526, 6.419, 4.91], [2.493, 13.321, 9.016], [8.579, 12.739, 12.152], [5.946, 8.33, 9.28], [0.962, 0.538, 1.01], [5.581, 0.19, 3.882], [2.914, 7.996, 11.084], [2.323, 4.166, 1.547], [7.675, 7.351, 1.6], [11.446, 11.718, 13.613], [0.054, 4.079, 11.527], [10.73, 9.092, 1.985], [10.185, 12.942, 6.829], [8.69, 6.198, 9.72], [2.804, 11.657, 2.209], [11.629, 6.496, 7.71], [8.447, 2.446, 4.315], [11.869, 1.497, 3.057], [5.685, 3.919, 2.111], [13.361, 1.071, 7.141], [6.847, 1.79, 10.804], [3.921, 4.682, 9.881], [9.757, 9.515, 5.458], [2.366, 12.893, 5.404], [9.955, 2.838, 7.734], [5.509, 12.317, 9.921], [5.274, 6.015, 12.621], [10.885, 5.266, 13.473], [8.835, 10.559, 9.498], [7.809, 0.836, 0.822], [13.765, 8.928, 8.882], [12.066, 12.576, 9.959], [0.975, 4.542, 7.64], [3.167, 2.732, 4.843], [5.631, 7.937, 5.806], [9.107, 8.555, 12.304], [6.271, 2.96, 7.39], [6.446, 10.458, 3.257], [12.759, 11.866, 3.901], [12.81, 8.117, 4.651], [8.311, 5.897, 5.964], [3.003, 9.991, 7.617], [4.806, 9.592, 13.784], [11.19, 1.479, 13.145], [13.096, 8.248, 12.777], [11.028, 5.228, 3.68], [3.147, 12.636, 12.545]]}}, "run_times": ["melt and quench on a learned NEP in LAMMPS, and an anneal on PET-MAD-S 1.6, 6 runs (100 atoms): 1,397 to 1,467 s each on 4 vCPUs (AMD EPYC).", "r²SCAN+rVV10 relaxation in VASP, 6 runs (100 atoms): 383 to 1,181 s each on 16 vCPUs (AMD EPYC, Intel Xeon).", "r²SCAN response to a field in VASP, 4 runs (100 atoms): 1,326 to 2,323 s each on 16 vCPUs (AMD EPYC, Intel Xeon).", "r²SCAN+rVV10 force constants in VASP, 4 runs (100 atoms): 348 to 622 s each on 16 vCPUs (AMD EPYC, Intel Xeon).", "r²SCAN+rVV10 elastic constants in VASP, 6 runs (100 atoms): 581 to 1,309 s each on 16 vCPUs (Intel Xeon).", "HSE06 levels in VASP, 4 runs (100 atoms): 147 to 205 s each on 16 vCPUs (AMD EPYC, Intel Xeon).", "r²SCAN optical spectrum in VASP, 4 runs (100 atoms): 354 to 462 s each on 16 vCPUs (AMD EPYC, Intel Xeon)."]}